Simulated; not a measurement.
{"property": "core-level binding energies and their shifts (XPS)", "surface": "β-Si₃N₄(0001) with 6.0 NH₂ and 6.0 NH per nm²", "species": "What this step leaves on the surface.", "step": "Later ligand exchange, on β-Si₃N₄(0001) with 6.0 NH₂ and 6.0 NH per nm²: first HfCl₄ binds at N–H and loses Cl as HCl; and in this step the grafted group loses Cl as HCl to another N–H", "equation": "N–H* + N–HfCl₃* → (N)₂HfCl₂* + HCl", "notation": "A star marks what is bound to the surface. The atoms before a grafted atom count the surface's hydrogens that its ligands have taken, and it may be bonded to more.", "molecules": ["HfCl₄, hafnium tetrachloride", "HCl, hydrogen chloride"], "structure_from": "r²SCAN+rVV10 in our DFT code relaxed it, after a search with a learned potential. In that functional the step's energy is +1.55 eV, where a negative one is downhill. That doesn't show that the step occurs, and the product may have lower forms.", "series": ["Core levels after a step on several surfaces: first HfCl₄ binds at X–H and loses Cl as HCl; and in this step the grafted group loses Cl as HCl to another X–H, changing the surface", "Core levels after a step on β-Si₃N₄(0001) with 6.0 NH₂ and 6.0 NH per nm²: first MCl₄ binds at N–H and loses Cl as HCl; and in this step the grafted group loses Cl as HCl to another N–H, changing the central atom M", "Core levels after a step on β-Si₃N₄(0001) with 6.0 NH₂ and 6.0 NH per nm²: first HfL₄ binds at N–H and loses L as HL; and in this step the grafted group loses L as HL to another N–H, changing the ligand L", "Core levels after a step on β-Si₃N₄(0001) with 6.0 NH₂ and 6.0 NH per nm²: HfCl₄ loses one Cl after another, the first as it arrives from the gas, changing the number of ligands already lost"], "slab": "The slab was cut from the bulk crystal, with five atomic planes. Its lowest layers are held at the bulk's places, and their cut bonds are capped with H. Its top was annealed with the learned potential PET-MAD-S 1.6, and r²SCAN+rVV10 then chose among several forms. Here its cell has 45 Si, 69 N, 43 H, Hf and 2 Cl in all, on 1.50 nm², which makes 0.67 of the added species per nm². The crystal's own narrow channels run straight through the slab, to its held back.", "definition": "A binding energy is the energy that takes one electron out of that atom's core shell, with the other electrons relaxed and the nuclei held, as in the main line of an X-ray photoelectron spectrum (XPS). It counts from the clean face's vacuum level, with the substrate's own lines held where they are on the clean face, as spectra are aligned in practice. A measured spectrum counts from the sample's Fermi level, and so lies several eV lower, so it's the distances between the lines here, the substrate's included, that compare with one. A shift is this line less the other, so that a positive one is a higher binding energy. Its initial-state part is the change in the depth of the shell's Kohn–Sham level without a hole, and its final-state part is the rest, which is negative where the hole is better screened. Satellites, multiplets and vibrations are left out.", "method": "Plane-wave PAW DFT in VASP 6.6.1, in r²SCAN, HSE06 and PBEsol, all on that one structure, with a cutoff of 450 eV, real-space projectors, Gaussian smearing of 0.05 eV, the Γ point, and the Coulomb kernel cut off across the vacuum. The PAW files are Si_GW, N_GW, H, Hf_sv_GW and Cl_GW. Each energy is the difference of two self-consistent total energies, with and without the hole (ΔSCF). The hole is spherical and has no spin, and the rest of the core is frozen. The runs have no spin. The electron leaves the slab. Our own classical correction turns the thin slab, with a hole in every cell, into a thick solid with one hole. It treats the hole as a charge in a layered dielectric (after Komsa and Pasquarello, Phys. Rev. Lett. 110, 095505, 2013), whose permittivity is the slab's own answer to a field in r²SCAN. With a hole the bands' fillings are held, with few or no empty bands, so VASP's warnings of too few bands and of their order are expected. The energy is minimised until a step gains under 3 meV, or for at most 16 steps (twice, if those still gain over 30), in PBEsol from the ground state's orbitals, and then in each other functional from the last one's. That aims at the state which grows out of the ground state, though where the hole pulls an empty level down, electrons can drift into it. Charges are Bader's, from critic2, and count the hole's own. They're only a rough guide to a shift, since a hole makes its atom's basin swell, and the border between two atoms of one element moves easily. So a species' gain of Bader electrons overstates what the hole draws from the slab, most of all where its atom is bonded to the surface. A bond here is a distance within about 0.4 Å of the sum of two covalent radii.", "scale": "The calculation gives only differences, so each functional is made to match one measured line of each element, which no shift depends on: Hf 4f7/2 at 14.2 eV from the Fermi level in hafnium (as given by the X-Ray Data Booklet), with HSE06 made to match r²SCAN on HfCl4 gas instead; Cl 2p3/2 at 207.39 eV in HCl gas (as given by Beach, 1985); N 1s at 405.52 eV in NH3 gas (as given by Jana and Herbert, 2023); Si 2p3/2 at 107.1 eV in SiH4 gas (our estimate from the 107.3 eV that Ozaki et al., 2016 give for Si 2p, which we take for the doublet's centre). ", "known_errors": "Our lab check was on OH, water and small molecules on oxides, half of them on TiO₂. r²SCAN missed 14 measured shifts between two lines of one element in one sample by 0.30 eV on average, or 11% of their mean size (HSE06 by 0.31 eV and PBEsol by 0.29 eV), and by 1.1 at most, and had the right sign in 14 of the 14 of 0.2 eV or more. It missed 4 distances between lines of unlike elements by 0.34 eV on average, or 0.16% (HSE06 by 0.26 eV and PBEsol by 0.53 eV), and by 0.5 at most. That met our own marks. It had no case like this one, with such a species on this sort of substrate, so these values' errors may be larger. A transition metal's own line in a compound is less sure: r²SCAN missed 6 measured shifts of Ti, Cr, Fe and Co between gases by 0.45 eV on average, or 18% (HSE06 by 0.30 eV). The scale of Hf is set in a metallic crystal, and carries over to other materials less well. On such scales r²SCAN's binding energies of gases were off from measurements by -0.1 to +0.1 eV for Sn, -1.2 to -0.3 eV for Ti, -1.1 to -0.3 eV for Cr, +0.3 to +0.4 eV for Fe and +0.2 to +0.9 eV for Co (at most 0.3%), and no other element was tested. A distance between such a line and another element's has that error too, and shifts between like compounds should be surer. On the molecules by which we chose the PAW files, r²SCAN's shifts differed on average from those of all-electron PySCF, whose whole core relaxes, by 0.04 eV for Hf (2%; 3 molecules; 0.25 eV in the final-state part alone), 0.09 eV for Cl (3%; 7 molecules; 0.03 eV in the final-state part alone), 0.04 eV for N (1%; 8 molecules; 0.02 eV in the final-state part alone) and 0.18 eV for Si (7%; 6 molecules; 0.11 eV in the final-state part alone). In tests on a few insulators and semiconductors, a line moved by 0.03 eV on average and 0.16 at most with the holes twice as far apart, at the same coverage (21 holes, in PBEsol); by 0.03 eV on average and 0.10 at most with a thicker slab (9 holes, in PBEsol); by 0.01 eV on average and 0.08 at most with a finer k-mesh (15 holes, in PBEsol); by 0.03 eV on average and 0.13 at most with a cutoff of 600 eV and exact projectors (9 holes, in r²SCAN). Between our thin slabs of one compound, the distance of the substrate's own lines from each other varies by up to about 0.4 eV (0.7 in SrTiO₃). No shift of a surface species from a free molecule was checked against measurements, and such a one also has the error of the face's vacuum level. The lines are for this coverage, and include the field of the species in the other cells. In three PBEsol tests outside metals, a quarter of the coverage moved a line by 0.14 to 0.37 eV, or 14 to 27% of the species' change to the vacuum level. A line also depends on its structure: bonds 0.02 Å shorter moved one molecule's Hf 4f by 0.22 eV.", "substrate": {"about": "Its own lines are of a hole on one atom near the clean slab's middle, which is only 4 Å under its outermost atoms, moved by their initial-state shifts to the mean of that element's atoms there.", "binding_energy_eV": {"Si 2p3/2": {"r²SCAN": 104.67, "HSE06": 104.68, "PBEsol": 104.55}, "N 1s": {"r²SCAN": 400.42, "HSE06": 400.44, "PBEsol": 400.55}}, "standard_deviation_of_those_atoms'_levels_in_r²SCAN_eV": {"Si": 0.05, "N": 0.1}, "electronic_permittivity_in_the_slab's_middle_in_r²SCAN": 4.1, "change_of_the_vacuum_level_from_the_clean_face's_in_r²SCAN_eV": 1.18}, "lines": [{"line": "Hf 4f7/2", "atom": "Hf1", "which_is": "Hf in Cl2Hf, bonded to 2 Cl, and to 4 N of the surface", "atoms_like_it_with_itself": 1, "bond_lengths_ang": {"Cl": [2.43, 2.44], "surface N": [2.05, 2.06, 2.45, 2.53]}, "height_over_the_clean_face's_outermost_heavy_atom_ang": 0.5, "binding_energy_eV": {"r²SCAN": 20.1, "HSE06": 20.07, "PBEsol": 19.72}, "shifts": [{"from": "free HfCl4's Hf bonded to 4 Cl", "eV": {"r²SCAN": -4.17, "HSE06": -4.2, "PBEsol": -4.17}, "initial-state_part_in_r²SCAN_eV": -2.85, "final-state_part_in_r²SCAN_eV": -1.32}], "in_r²SCAN": {"bader_charge_without_and_with_the_hole_e": [2.43, 2.43], "species'_gain_of_bader_electrons_with_the_hole": 0.67, "correction_for_the_hole's_images_already_included_eV": 2.14}}, {"line": "Cl 2p3/2", "atom": "Cl2", "which_is": "Cl in Cl2Hf, bonded to Hf", "atoms_like_it_with_itself": 2, "bond_lengths_ang": {"Hf": [2.43]}, "height_over_the_clean_face's_outermost_heavy_atom_ang": 2.7, "binding_energy_eV": {"r²SCAN": 202.17, "HSE06": 202.16, "PBEsol": 202.2}, "shifts": [{"from": "free HfCl4's Cl bonded to Hf", "eV": {"r²SCAN": -3.96, "HSE06": -3.98, "PBEsol": -3.94}, "initial-state_part_in_r²SCAN_eV": -2.96, "final-state_part_in_r²SCAN_eV": -1.0}], "in_r²SCAN": {"bader_charge_without_and_with_the_hole_e": [-0.71, 0.05], "species'_gain_of_bader_electrons_with_the_hole": 0.27, "range_of_the_like_atoms'_initial-state_shifts_from_this_one_eV": [0.0, 0.24], "correction_for_the_hole's_images_already_included_eV": 2.39}}, {"line": "N 1s", "atom": "N3", "which_is": "surface N bonded to 2 H and Si, and to Hf of the species", "atoms_like_it_with_itself": 2, "bond_lengths_ang": {"H": [1.01, 1.02], "Si": [1.75], "species Hf": [2.45]}, "hydrogen_bonds": ["donated to N, 2.24 Å from the H"], "height_over_the_clean_face's_outermost_heavy_atom_ang": 0.1, "binding_energy_eV": {"r²SCAN": 402.6, "HSE06": 402.64, "PBEsol": 402.58}, "shifts": [{"from": "the substrate's own line", "eV": {"r²SCAN": 2.18, "HSE06": 2.21, "PBEsol": 2.03}, "initial-state_part_in_r²SCAN_eV": 1.49, "final-state_part_in_r²SCAN_eV": 0.69}], "in_r²SCAN": {"bader_charge_without_and_with_the_hole_e": [-1.63, -1.46], "range_of_the_like_atoms'_initial-state_shifts_from_this_one_eV": [0.0, 0.11], "correction_for_the_hole's_images_already_included_eV": 2.09}}, {"line": "N 1s", "atom": "N4", "which_is": "surface N bonded to H and Si, and to Hf of the species", "atoms_like_it_with_itself": 1, "bond_lengths_ang": {"H": [1.02], "Si": [1.73], "species Hf": [2.05]}, "height_over_the_clean_face's_outermost_heavy_atom_ang": 0.0, "binding_energy_eV": {"r²SCAN": 400.8, "HSE06": 400.82, "PBEsol": 400.91}, "shifts": [{"from": "the substrate's own line", "eV": {"r²SCAN": 0.38, "HSE06": 0.39, "PBEsol": 0.36}, "initial-state_part_in_r²SCAN_eV": 0.24, "final-state_part_in_r²SCAN_eV": 0.14}], "in_r²SCAN": {"bader_charge_without_and_with_the_hole_e": [-1.72, -1.43], "correction_for_the_hole's_images_already_included_eV": 2.1}}, {"line": "N 1s", "atom": "N5", "which_is": "surface N bonded to 2 Si, and to Hf of the species", "atoms_like_it_with_itself": 1, "bond_lengths_ang": {"Si": [1.68, 1.69], "species Hf": [2.06]}, "height_over_the_clean_face's_outermost_heavy_atom_ang": -1.5, "binding_energy_eV": {"r²SCAN": 399.84, "HSE06": 399.89, "PBEsol": 400.04}, "shifts": [{"from": "the substrate's own line", "eV": {"r²SCAN": -0.58, "HSE06": -0.55, "PBEsol": -0.51}, "initial-state_part_in_r²SCAN_eV": -0.5, "final-state_part_in_r²SCAN_eV": -0.08}], "in_r²SCAN": {"bader_charge_without_and_with_the_hole_e": [-2.12, -1.62], "correction_for_the_hole's_images_already_included_eV": 2.0}}], "agreement_of_the_functionals": {"shifts_whose_sign_they_agree_on": 5, "shifts_whose_sign_they_disagree_on": 0, "their_mean_span": "0.07 eV, or 3% of the shifts' mean size"}, "clean_face's_top_atoms'_binding_energies_in_r²SCAN_eV": ["N bonded to 2 H and Si, 0.0 Å deep: 402.16", "N bonded to H and 2 Si, 1.5 Å deep: 400.95", "N bonded to 3 Si, 1.2 Å deep: 400.59", "N bonded to 3 Si, 2.9 Å deep: 400.64"], "structure": {"about": "In Å, with z along the outward normal. The atoms with lines are numbered, and the rest of the species and the slab's nearest atoms follow.", "cell_ang": [[13.158, 0.0, 0.0], [-6.579, 11.395, 0.0], [0.0, 0.0, 22.0]], "atoms": ["Hf1 0.00 0.00 0.00", "Cl2 0.90 -0.37 2.23", "N3 2.17 -1.07 -0.40", "N4 -1.41 -1.42 -0.44", "N5 0.48 -0.05 -2.00", "Cl -1.75 1.40 0.97", "H 2.87 -0.86 0.30", "H 2.04 -2.08 -0.45", "H -2.06 -1.56 0.34", "Si -0.54 -0.09 -3.34", "Si 2.15 -0.29 -1.98", "Si -1.99 -2.26 -1.83", "H -3.44 3.08 0.26", "N 0.85 2.36 -0.39", "H -3.11 0.31 -1.19", "H 0.07 3.00 -0.29", "N 2.87 1.25 -1.75", "N -1.59 1.29 -3.25", "H -1.78 3.07 -1.24", "N 2.63 -1.15 -3.37", "N 0.41 -0.12 -4.80", "N -1.53 -1.50 -3.33", "N -3.72 -2.50 -1.69", "H -4.30 1.77 -0.25", "N -1.37 -3.85 -1.95", "H 1.45 2.50 0.41", "Si 1.79 2.58 -1.89", "N 2.79 -3.56 -1.94", "H 3.55 -3.63 -1.26", "N 0.84 2.67 -3.33"]}, "run_times": ["the ground state of a slab in VASP, in PBEsol and then r²SCAN and then HSE06, with its answer to a field (160 atoms): 1,863 s on 16 vCPUs (AMD EPYC).", "a core hole of a slab in VASP, in PBEsol and then r²SCAN and then HSE06, 5 runs (160 atoms): 799 to 1,475 s each on 16 vCPUs (AMD EPYC, Intel Xeon)."]}